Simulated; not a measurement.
{"formula": "YNb2Mn9", "space_group": "C2/m", "property": "Bader charges", "method": {"name": "r²SCAN, with Bader's analysis of the density", "program": "our DFT code", "known_error": "In our tests on over 100 crystals, our DFT code's and VASP's mean charges of an element differed by 0.01 e in the median, and by about 0.3 e at most, in perchlorates, where our DFT code's match a calculation with all the electrons."}, "notes": ["Sites are numbered by element in the order of the structure's list, and are given only where an element's atoms differ by 0.05 e or more.", "A Bader charge is not an oxidation state: in a salt it's usually smaller, and in an alloy it also counts how the atoms share the space.", "Our own script averages the atoms' charges, and gives any maximum of the density on a bond between two like atoms of a non-metal or metalloid to those atoms.", "Electrons between the atoms, as in an electride, count as an atom's unless the density has a maximum there.", "The remaining notes are on the crystal's structure and ground state.", "r²SCAN can give a metal moments that are too large, or that the real one lacks, and can choose the wrong order.", "r²SCAN's large moments on Mn made several metals' volumes over 5% too large in our tests."], "structure": {"cell": {"a": 8.852, "b": 5.183, "c": 8.761, "beta": 109.98}, "sites": [["Y", "2a", 0, 0, 0], ["Nb", "4i", 0.1295, 0, 0.4289], ["Mn", "2d", 0, 0.5, 0.5], ["Mn", "4i", 0.3373, 0, 0.0122], ["Mn", "4i", 0.4058, 0, 0.731], ["Mn", "8j", 0.1705, 0.2476, 0.7405]], "relaxed_in": "r²SCAN", "starting_structure": "a calculated one from the Alexandria database"}, "values": {"mean_charges_e": {"Y": 1.58, "Nb": 0.6, "Mn": -0.31}, "charges_of_unlike_sites_e": {"Mn1": -0.33, "Mn2": -0.32, "Mn3": -0.28, "Mn4": -0.31}, "mean_basin_volumes_Å3": {"Y": 15.3, "Nb": 17.7, "Mn": 15.4}}, "ground_state": {"method": "r²SCAN", "program": "our DFT code", "energy_above_hull_meV_per_atom": 50, "magnetic_order": "antiferromagnetic"}, "notes_on_the_results": {"notes": ["The remaining notes are on the crystal's structure and ground state.", "The crystal's relaxation began in space group R-3m with 12 atoms in the primitive cell, and didn't keep that symmetry."]}, "run_times": {"this_property": ["Our DFT code, r²SCAN single point with Bader charges (24 atoms, 240 k-points, spin-polarised): 1.9 min on 16 vCPUs (AMD EPYC)."]}}